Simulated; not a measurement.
{"formula": "SrLa2Bi9", "space_group": "P4/mmm", "property": "orbital make-up of the electronic states", "method": {"name": "r²SCAN+rVV10, with Löwdin's projections of the states", "program": "our DFT code", "known_error": "In our tests on 61 crystals, our DFT code and VASP agreed within 0.05 eV on a centre and 1 point on a share nine times in ten, but another choice of orbitals often changes a share by 10 to 60% of itself, and typically moves a centre by 0.1 eV, or by 0.3 for an early metal's d and 0.7 for a metal's p."}, "notes": ["Our DFT code projects the states on free atoms' orbitals, made orthogonal by Löwdin's method, and our own script averages over energy, so counts and shares are approximate.", "A shell's centre is the mean energy of the middle 80% of its filled states, over all its element's atoms, and its marks are the means around their 10% and 90% points. Its count includes its share of the bonds, so a formally empty shell has one too.", "Energies are from the Fermi level, and states are counted down to −12 eV, or −17 for La 5d, Bi 6s and Bi 6p. A shell may have gaps between its marks, so its centre is a mean and needn't be a level. Weight in a distant band can pull a mark far out, and the centre too.", "Densities of states are of both spins, and are converged to about 5%, except beside narrow peaks and in dips. Those at the Fermi level are averaged over about 0.1 eV, so beside a steep edge they take in its tail.", "The rest of the states lies in shells that aren't named, such as most elements' outer s, or in no orbital, as between the atoms. Most metals' empty p shells aren't projected on, so their neighbours' counts and shares take in part of that weight.", "The empty d shell of Sr is projected on for the shares, and not for the counts.", "The d shells of Sr and La are wide enough to take in part of the neighbours' states, so their weight in the filled states and at the Fermi level can be too high.", "The f shell of La is empty in the free atom, so its count is mixed in from other states, and its weight in the filled states and at the Fermi level depends much on the projection.", "These states are calculated without spin–orbit coupling, which would split Bi 6p."], "caution": "The crystal's structure or ground state is in some doubt; see the notes after the results.", "structure": {"cell": {"a": 4.971, "c": 15.096}, "sites": [["Sr", "1a", 0, 0, 0], ["La", "2g", 0, 0, 0.3369], ["Bi", "1c", 0.5, 0.5, 0], ["Bi", "2e", 0, 0.5, 0.5], ["Bi", "2h", 0.5, 0.5, 0.3334], ["Bi", "4i", 0, 0.5, 0.1689]], "relaxed_in": "r²SCAN+rVV10", "starting_structure": "a calculated one from the Alexandria database"}, "values": {"filled_shells": {"La 5d": {"electrons_per_atom": 2.1, "centre_eV": null, "lower_mark_eV": null, "upper_mark_eV": -0.5}, "La 4f": {"electrons_per_atom": 0.2, "centre_eV": -1.12, "lower_mark_eV": -4.2, "upper_mark_eV": -0.2}, "Bi 6s": {"electrons_per_atom": 1.8, "centre_eV": -10.9, "lower_mark_eV": -12.3, "upper_mark_eV": -6.7}, "Bi 6p": {"electrons_per_atom": 3.3, "centre_eV": -2.67, "lower_mark_eV": -5.5, "upper_mark_eV": -0.6}}, "states_at_the_fermi_level_per_eV_per_atom": 0.55, "mean_states_per_eV_per_atom_in_ranges_from_the_fermi_level": {"−1.5 to 0 eV": 0.6, "−0.3 to 0 eV": 0.47, "0 to 0.3 eV": 0.55, "0 to 1.5 eV": 0.52}, "shares_at_the_fermi_level_percent": {"Bi 6p": 69, "La 5d": 14, "La 4f": 6, "Bi 6s": 5, "Sr 4d": 3, "the rest": 4}, "states_at_the_fermi_level_per_eV_per_atom_of_its_element": {"Sr 4d": 0.23, "La 5d": 0.45, "La 4f": 0.2, "Bi 6s": 0.035, "Bi 6p": 0.5}}, "ground_state": {"method": "r²SCAN+rVV10", "program": "our DFT code", "energy_above_hull_meV_per_atom": 27, "magnetic_order": "none"}, "notes_on_the_results": {"notes": ["Part of La 5d lies far down, among the s bands, which pull its lower mark down to −9.7 eV, and can pull its centre too, which comes out at −2.87 eV, so neither is given as a value.", "Within 1.5 eV of the Fermi level the density of states, per eV and atom and averaged over about 0.1 eV, is highest (0.87) at the upper end of that range. Within 1.5 eV of the Fermi level it is lowest (0.43) at the lower end of that range.", "The remaining notes are on the crystal's structure and ground state.", "Spin–orbit coupling takes the ground state's density of states at the Fermi level from 0.55 to 0.71 per eV per atom. So large a change may come from a sharp peak, and is then unreliable."]}, "run_times": {"this_property": ["Our DFT code, r²SCAN+rVV10 single point with density of states, 2 runs (12 atoms, 147 k-points, 845-point k-mesh for the density of states): 15 to 29 s each on 16 vCPUs (AMD EPYC).", "Of these, the runs added for the analysis of the shells (methods run: r²SCAN+rVV10) used 7.7 vCPU-minutes.", "Of these, the runs added for the analysis of the Fermi level (methods run: r²SCAN+rVV10) used 4.0 vCPU-minutes.", "A calculation may also rest on runs that weren't added for it."]}}